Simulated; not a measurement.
{"formula": "VPdAsO", "space_group": "P4/nmm", "property": "magnetic ground state among collinear orders", "method": {"name": "r²SCAN", "program": "our DFT code", "known_error": "On metals of V to Ni other than oxides and halides in our tests, it told rightly whether a magnet has a net moment or is an antiferromagnet in 82 of 96, made strong magnets' net moments 14% too large on average, and gave moments to 13 of 22 that have no magnetic order. Its competing phases and elements may have used any of our builds. Put on one zero, their energies agreed within 0.13 meV per atom in nine of ten, but about one magnetic run in fifty ended in another state."}, "notes": ["The moments are spins alone, and a site's is that within a sphere whose radius is about 0.4 of its atom's shortest bond.", "Plain r²SCAN's moments in the antiferromagnetic metals that we tested were about right where the measured ones are large, but 1 to 2 μB too high where those are about 2 μB or less. Plain r²SCAN also gives moments, small or large, to many metals that have no magnetic order."], "caution": "Some of these results are doubtful; see the notes after them.", "values": {"magnetic_order": "antiferromagnetic", "kind_of_order_is_decided_in_this_method": true, "net_moment_μB_per_formula_unit": 0.0, "site_moments_μB": {"V": [1.75, -1.75], "O": [0.06, -0.06]}, "list_of_orders": [{"order": "the ground state's order (spins opposed in none of the V–V pairs at 3.14 Å, none at 3.66 Å and all at 7.60 Å)", "energy_meV_per_magnetic_atom": -14.4}, {"order": "parallel spins", "energy_meV_per_magnetic_atom": 0}, {"order": "spins opposed in half of the V–V pairs at 3.14 Å, half at 3.66 Å and half at 7.60 Å", "energy_meV_per_magnetic_atom": 8.7}, {"order": "spins opposed in all of the V–V pairs at 3.14 Å, none at 3.66 Å and all at 7.60 Å", "energy_meV_per_magnetic_atom": 12.6}]}, "structure": {"origin_choice": 2, "cell": {"a": 3.637, "c": 9.072}, "sites": [["V", "2c", 0.25, 0.25, 0.4008], ["Pd", "2a", 0.75, 0.25, 0], ["As", "2c", 0.25, 0.25, 0.8028], ["O", "2b", 0.75, 0.25, 0.5]], "relaxed_in": "r²SCAN", "starting_structure": "a calculated one from the Open Quantum Materials Database"}, "ground_state": {"method": "r²SCAN", "program": "our DFT code", "energy_above_hull_meV_per_atom": 412}, "repeats": [{"of": "relaxation and ground state", "report": ["VASP relaxed VPdAsO again in r²SCAN, from our DFT code's structure but with its own starting spins, with VASP's own PAW files and energies of the elements. Our DFT code's values are in brackets.", "It has space group P4/nmm, with a = 3.639 Å (3.637 Å), c = 9.066 Å (9.072 Å), and no atom shifted by more than 0.003 Å within the cell.", "Formation energy: −0.968 eV per atom (−0.956).", "Volume: 15.00 Å³ per atom (15.00).", "Gap: 0.00 eV (0.00).", "Net moment: 0.00 μB per formula unit (0.00).", "Largest site moment: 1.75 μB (1.75).", "Magnetism: antiferromagnetic, with no net moment. Spins are parallel out to 7.28 Å, and opposed in all of the V–V pairs at 7.71 Å and in none at 7.93 Å. The spins form (001) layers 1.8 to 7.3 Å apart, two up and two down. The moments within atomic spheres, whose radii are about 0.4 of each atom's shortest bond and so grow with it, are V ±1.75, O ±0.06 μB.", "This is the lowest state found from eight collinear starts. On the structure relaxed from parallel spins, rougher runs with fewer k-points give the states these energies in meV per V, by the share of V–V pairs that are opposed: this order (none at 3.15 Å, none at 3.66 Å and all at 7.57 Å), −11.3; parallel, 0; half at 3.15 Å, half at 3.66 Å and half at 7.57 Å, +5.3; 1/4 at 3.15 Å, half at 3.66 Å and 3/4 at 7.57 Å, +11.3; all at 3.15 Å, none at 3.66 Å and all at 7.57 Å, +11.6. With each relaxed and with the full k-points, this state lies 14.6 meV per V below parallel spins. The list leaves out further states, from +20 up."], "run_times": {"this_calculation": ["VASP, r²SCAN single point, 7 runs (light settings): from 2.1 min (8 atoms, 36 k-points, spin-polarised) to 20 min (16 atoms, 98 k-points, spin-polarised) on 4 vCPUs (AMD EPYC), summing to 62 min.", "VASP, r²SCAN single point, 6 runs (spin-polarised): from 2.9 min (8 atoms, 384 k-points) to 19 min (32 atoms, 54 k-points, light settings) on 16 vCPUs, summing to 54 min.", "The learned potential PET-OMat, finite-difference Hessian to precondition DFT's relaxation, 3 runs: from 10 s (16 atoms) to 11 s (8 atoms) on 4 vCPUs (AMD EPYC), summing to 31 s.", "VASP, r²SCAN relaxation, 3 runs (spin-polarised): from 7.4 min (8 atoms, 192 k-points, 6 steps) to 22 min (16 atoms, 98 k-points, 3 steps) on 16 vCPUs, summing to 48 min.", "VASP, r²SCAN single point with band energies (16 atoms, 256 k-points, bands at 57 k-points, spin-polarised): 27 min on 16 vCPUs (AMD EPYC).", "Together these used 38 vCPU-hours."]}}], "notes_on_the_results": {"notes": ["By their coarse meshes of k-points, the list's energies can be several meV off.", "Spins are parallel out to 7.27 Å, and opposed in all of the V–V pairs at 7.71 Å and in none at 7.92 Å. The spins form (001) layers 1.8 to 7.3 Å apart, two up and two down.", "This is the lowest state found from 13 collinear starts. The list's distances and energies, per V, are from rougher runs with fewer k-points, on the structure relaxed from parallel spins. With the two compared states relaxed and with the full k-points, this state lies 17.2 meV per V below parallel spins. The list leaves out further states, from +15.3 up."]}}